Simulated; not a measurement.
{"film": "amorphous In–Ga–Zn oxide (In:Ga:Zn = 1:1:4)", "defect": "an oxygen vacancy", "method": "Plane-wave PAW DFT in VASP 6.6.1, with the potentials In_d, Ga_d_GW, Zn, O and H, at 450 eV, in a periodic amorphous cell of about 72 metal atoms, made self-consistent at the one k-point (¼, ¼, ¼). Each run begins with a rough one in PBEsol, which in a charged cell gives a BRMIX warning, as it starts from neutral atoms. Every run is a single point at a structure that r²SCAN relaxed in our DFT code, in a cell that a learned potential had quenched. A defect's structure is a minimum from a search about one site. It needn't be the lowest there, nor its charge the stable one. The cell has one defect for about 100 O, and a uniform background cancels any charge. Its O are matched to the perfect film's by the least movement, which also names any vacant site, and a distance from the defect is from the nearest of that site and its H. The O K edge is the absorption of X-rays by one O's 1s electron, in the dipole approximation, as the mean of three polarisations. The cell is made self-consistent, without spin, with a whole 1s electron or half of one taken from that O and from the cell, in the meta-GGA r²SCAN or LAK. With that density held, the empty levels are found at four special k-points. A line's energy is its level, plus the cost in total energy of the whole hole in the same functional, plus one constant for each method, which puts crystalline ZnO's highest peak at 537.6 eV, the median of seven published spectra, which span 1.1 eV. Lines are Gaussians, 1 eV wide at half height, and there are no vibrations or excitations of a second electron. Everything is for 528 to 548 eV. The edge is where the cross-section first reaches 0.25 Mb, the mean energy is weighted by it, and a peak is a maximum that stands out by 3% of the highest. An initial-state shift is the depth of r²SCAN's 1s level with no hole, less the mean in the perfect cell. For that, the levels of the half of the atoms that lie furthest from the defect are aligned with the perfect cell's. The O is the hydroxyl's, or at a vacancy the one within 4 Å whose level the vacancy changes most, up or down. It's compared with the O at the same site of the perfect film. A film's spectrum would be the mean over all its O. The initial-state shifts aren't corrected for the charged defect's periodic images or background. In, Ga and Zn count as bonded to O within 2.65, 2.35 and 2.5 Å, and to H within 2.45, 2.2 and 2.25, and H to O within 1.3.", "film's_making": "The film is modelled by 6 cubic, periodic and stoichiometric cells of 156 atoms, with no surface and no hydrogen of their own. A learned potential cooled each from a melt, at 10 K/ps from 1,900 to 700 K, at no pressure. 2 more of this film's cells were dropped for beginning to crystallise. r²SCAN relaxed the cells to zero pressure, though a cube keeps a shear stress of about 1 GPa, and aged them: it put a vacancy (neutral, and +2) or a proton at each O, or a hydride beside each metal atom, relaxed, undid that and relaxed again, and kept any form that was over 0.04 eV lower with no O–O or metal–metal bond. A wider search can still find lower ones. A sputtered or ALD film isn't made so, and its structure may differ.", "known_errors": "At three sites in r²SCAN with a whole hole, a 3×3×3 mesh in place of the four k-points changed the cross-section by 1% on average, and moved the edge and peaks by at most 0.1 eV, though a faint peak can come or go. No larger cell was tried, and no second code has repeated a spectrum.", "lab_check": "Six measured peaks of crystalline β-Ga₂O₃, In₂O₃ and Mg(OH)₂ were compared with our nearest ones. On the scale that we had fixed beforehand, from the highest peaks of ZnO and MgO, r²SCAN's with a whole hole were 1.0 eV off on average, or 30% of the peaks' spacing, which misses our bar of 15%. That matched different peaks of MgO, so after seeing the spectra we set the scale here on ZnO alone. On it the miss is 0.5 eV (15%) with a whole hole in either functional, which is no fresh test. Half a hole does as well on the oxides, but gives no separate first peak in the hydroxide. The heights weren't checked, and we found no measured spectrum of a film like these or of a defect.", "series": "O K edges: oxygen vacancies in amorphous In–Ga–Zn oxide (In:Ga:Zn = 1:1:4)", "cell": {"name": "cell 5, site 97", "atoms_with_no_defect": "In12 Ga12 Zn48 O84", "side_Å": 12.55, "film's_density_g/cm³": 5.7}, "charge": "+2", "metals_about_the_vacant_site_in_the_perfect_film": "GaZn2", "atoms_within_4_Å_of_the_defect_or_described_below,_by_their_numbers_in_this_cell,_xyz_in_Å": "the vacant site: 0.00 0.00 0.00; Zn 41: -1.84 -0.44 -0.90; Zn 71: 1.63 -1.05 1.32; O 113: -2.20 0.86 0.58; O 148: -0.82 -1.85 -1.86; O 84: 2.05 0.84 1.64; Ga 17: 1.51 2.28 -1.07; O 83: 2.14 -2.07 -0.17; Zn 48: -1.40 2.57 0.87; O 130: 0.43 3.03 0.22; Zn 49: 1.17 -2.23 -1.91; O 74: 0.33 1.97 -2.45; O 152: 2.84 1.07 -1.07; Zn 56: 1.07 2.47 2.06; O 139: -3.05 -1.64 0.16; O 144: -2.60 0.91 -2.24; O 118: -2.06 -1.27 2.63; O 136: -0.68 2.28 2.79; Zn 52: -1.38 0.60 3.42; Ga 22: 3.62 1.01 0.60; O 127: 1.70 -1.64 3.09; Zn 58: -1.58 2.59 -2.51", "O": "atom 83", "is": "the most changed O within 4 Å", "neighbours_(and_how_many_O_each_metal_has)": "Zn at 1.88 Å (3 O), Zn at 1.99 Å (4 O), In at 2.22 Å (5 O), In at 2.39 Å (6 O)", "from_the_defect_Å": 2.98, "in_the_perfect_film": "Zn at 2.00 Å (4 O), Zn at 2.02 Å (4 O), In at 2.21 Å (5 O), In at 2.34 Å (6 O)", "moved_from_there_Å": 0.1, "initial-state_shift_in_r²SCAN_eV": 0.52, "of_which_the_change_from_the_perfect_film_eV": 0.46, "absorption_in_the_perfect_film": {"cross-section_in_Mb_at_every_0.5_eV_from_528_eV": {"r²SCAN, whole hole": "0.00 0.00 0.00 0.00 0.00 0.02 0.07 0.20 0.44 0.84 1.16 1.12 0.89 0.72 0.69 0.73 0.75 0.77 0.76 0.72 0.67 0.57 0.52 0.48 0.47 0.48 0.47 0.47 0.46 0.43 0.38 0.33 0.30 0.28 0.29 0.30 0.30 0.29 0.30 0.34 0.37", "r²SCAN, half a hole": "0.00 0.00 0.00 0.00 0.02 0.06 0.13 0.26 0.48 0.84 1.12 1.14 0.98 0.83 0.81 0.84 0.88 0.95 0.96 0.94 0.82 0.71 0.63 0.61 0.63 0.64 0.62 0.61 0.58 0.52 0.45 0.40 0.35 0.33 0.33 0.32 0.32 0.33 0.35 0.39 0.42", "LAK, whole hole": "0.00 0.00 0.00 0.00 0.00 0.02 0.09 0.24 0.51 0.90 1.13 1.03 0.83 0.71 0.69 0.72 0.74 0.75 0.73 0.68 0.63 0.54 0.49 0.45 0.45 0.46 0.46 0.47 0.46 0.42 0.37 0.32 0.30 0.28 0.29 0.29 0.29 0.29 0.30 0.34 0.38"}, "peaks_in_eV_(and_Mb)": {"r²SCAN, whole hole": "533.2 (1.18), 536.7 (0.78)", "r²SCAN, half a hole": "533.3 (1.16), 536.8 (0.96)", "LAK, whole hole": "533.0 (1.13), 536.5 (0.75)"}, "edge_eV": {"r²SCAN, whole hole": 531.64, "r²SCAN, half a hole": 531.48, "LAK, whole hole": 531.54}, "mean_energy_eV": {"r²SCAN, whole hole": 538.05, "r²SCAN, half a hole": 538.18, "LAK, whole hole": 538.02}}, "absorption_with_the_defect": {"cross-section_in_Mb_at_every_0.5_eV_from_528_eV": {"r²SCAN, whole hole": "0.00 0.00 0.00 0.00 0.00 0.02 0.07 0.17 0.38 0.72 1.06 1.18 1.06 0.86 0.73 0.63 0.60 0.62 0.69 0.76 0.74 0.65 0.58 0.53 0.45 0.43 0.44 0.44 0.40 0.35 0.32 0.31 0.30 0.33 0.37 0.37 0.35 0.33 0.31 0.32 0.35", "r²SCAN, half a hole": "0.00 0.00 0.00 0.00 0.01 0.03 0.10 0.23 0.43 0.73 1.01 1.17 1.14 1.01 0.88 0.77 0.71 0.72 0.86 0.97 0.92 0.82 0.75 0.64 0.59 0.59 0.59 0.56 0.48 0.41 0.37 0.36 0.38 0.43 0.42 0.39 0.37 0.35 0.34 0.36 0.39", "LAK, whole hole": "0.00 0.00 0.00 0.00 0.01 0.04 0.12 0.24 0.46 0.78 1.01 1.07 0.96 0.83 0.73 0.63 0.58 0.62 0.69 0.73 0.70 0.62 0.56 0.50 0.43 0.42 0.42 0.42 0.38 0.34 0.31 0.31 0.30 0.32 0.36 0.36 0.34 0.32 0.31 0.32 0.36"}, "peaks_in_eV_(and_Mb)": {"r²SCAN, whole hole": "533.5 (1.18), 537.6 (0.76), 545.2 (0.37)", "r²SCAN, half a hole": "533.6 (1.18), 537.5 (0.97), 544.6 (0.43)", "LAK, whole hole": "533.4 (1.07), 537.5 (0.73), 545.2 (0.36)"}, "edge_eV": {"r²SCAN, whole hole": 531.73, "r²SCAN, half a hole": 531.56, "LAK, whole hole": 531.54}, "mean_energy_eV": {"r²SCAN, whole hole": 538.15, "r²SCAN, half a hole": 538.26, "LAK, whole hole": 538.08}}, "change_from_the_perfect_film_eV": {"edge": {"r²SCAN, whole hole": 0.09, "r²SCAN, half a hole": 0.08, "LAK, whole hole": 0.0}, "mean energy": {"r²SCAN, whole hole": 0.1, "r²SCAN, half a hole": 0.08, "LAK, whole hole": 0.06}}, "run_times": ["r²SCAN ground state, with core levels and field gradients, in VASP, 2 runs (155 to 156 atoms): 602 to 698 s each on 16 vCPUs (AMD EPYC, Intel Xeon).", "r²SCAN single point with a core hole, and its absorption at that density, in VASP, 2 runs (155 to 156 atoms): 1,597 to 1,703 s each on 16 vCPUs (AMD EPYC, Intel Xeon).", "r²SCAN single point with half a core hole, and its absorption at that density, in VASP, 2 runs (155 to 156 atoms): 2,028 to 2,192 s each on 16 vCPUs (AMD EPYC).", "LAK single point with a core hole, and its absorption at that density, in VASP, 2 runs (155 to 156 atoms): 1,981 to 2,615 s each on 16 vCPUs (AMD EPYC, Intel Xeon).", "LAK ground state, with core levels and field gradients, in VASP, 2 runs (155 to 156 atoms): 699 to 857 s each on 16 vCPUs (AMD EPYC)."]}